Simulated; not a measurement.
{"formula": "Mg2Ag2Au3", "space_group": "C2/m", "property": "Mössbauer parameters", "of": {"nucleus": "197Au"}, "method": {"name": "r²SCAN", "program": "dft", "known_error": "Those of linear gold(I) were 11 to 38% too small, and those of square-planar gold(III) up to 1.9 mm/s off, most of all where the measured one is near zero."}, "notes": ["Spin–orbit coupling is left out, which can move the gradients at and beside Au. In our tests it moved some heavy elements' by next to nothing, and Bi's in Bi₂Se₃ by over half."], "caution": "Some of these results are doubtful; see the notes after them.", "values": {"sites": {"Au1": {"isomer_shift_mm_per_s": null, "quadrupole_splitting_mm_per_s": -1.32, "Vzz_1e21_V_per_m2": -12.4, "asymmetry": 0.02, "Vzz_axis": "at 83° to its shortest bond (to Mg)"}, "Au2": {"isomer_shift_mm_per_s": null, "quadrupole_splitting_mm_per_s": -0.27, "Vzz_1e21_V_per_m2": -2.58, "asymmetry": 0.01, "Vzz_axis": "at 83° to its shortest bond (to Mg)"}}}, "structure": {"cell": {"a": 9.184, "b": 4.09, "c": 6.575, "beta": 97.85}, "sites": [["Mg", "4i", 0.4234, 0, 0.2629], ["Ag", "4i", 0.1392, 0, 0.4286], ["Au", "2a", 0, 0, 0], ["Au", "4i", 0.2831, 0, 0.8461]], "relaxed_in": "r²SCAN", "starting_structure": "a calculated one from the Alexandria database"}, "ground_state": {"method": "r²SCAN", "program": "dft", "energy_above_hull_meV_per_atom": 52, "magnetic_order": "none"}, "notes_on_the_results": {"notes": ["The parameters are for atoms at rest. Velocities are for the γ ray of 77.3 keV. The splitting has the sign of eQVzz, for the ground level's tabulated quadrupole moment Q of +547 mb (Stone, IAEA, INDC(NDS)-0833, 2021). A site's number counts its element's sites in the structure's order.", "At Au1 the isomer shift comes out as +2.02 mm/s.", "At Au2 the isomer shift comes out as +2.07 mm/s.", "At Au2, a coarser mesh of k-points changes the quadrupole splitting by 0.02 mm/s.", "By Löwdin's projections in the DFT code, Au1's d orbitals hold 9.81 electrons, and dxy + dx²−y² − (dxz + dyz)/2 − dz² is +0.01, with z along the axis of Vzz; Au2's d orbitals hold 9.81 electrons, and dxy + dx²−y² − (dxz + dyz)/2 − dz² is 0.00, with z along the axis of Vzz. These counts move charge from anions to cations, so they compare only between sites with like neighbours, and to about 0.03 electron. A positive imbalance makes Vzz more positive, but uneven p orbitals, which aren't counted, often outweigh it.", "The isomer shift is against a source in Pt, from the density at the nucleus by a straight line that is fitted to the measured shifts of 12 sites. It misses those by nearly a fifth of their range, so the shift isn't given as a value."]}, "run_times": {"this_property": ["r²SCAN single point with electric field gradients (7 atoms, 3,520 k-points): 92 s on 16 vCPUs (Intel Xeon).", "r²SCAN single point with electric field gradients on a coarser k-mesh as a check (7 atoms, 1,600 k-points): 95 s on 4 vCPUs (Intel Xeon).", "r²SCAN single point (7 atoms, 768 k-points): 13 s on 16 vCPUs (AMD EPYC).", "Together these used 34 vCPU-minutes."]}}